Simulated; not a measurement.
{"formula": "PuRuGaH2", "space_group": "Cmcm", "property": "Bader charges", "method": {"name": "r²SCAN, with Bader's analysis of the density", "program": "our DFT code", "known_error": "In our tests on over 100 crystals, our DFT code's and VASP's mean charges of an element differed by 0.01 e in the median, and by about 0.3 e at most, in perchlorates, where our DFT code's match a calculation with all the electrons."}, "notes": ["A Bader charge is not an oxidation state: in a salt it's usually smaller, and in an alloy it also counts how the atoms share the space.", "Our own script averages the atoms' charges, and gives any maximum of the density on a bond between two like atoms of a non-metal or metalloid to those atoms.", "Electrons between the atoms, as in an electride, count as an atom's unless the density has a maximum there.", "The values leave out spin–orbit coupling.", "The remaining notes are on the crystal's structure and ground state.", "A partly filled 5f shell has several states in r²SCAN, and a calculation can end in one that is up to 0.1 eV per atom above the lowest, with another gap and another ranking of the magnetic orders. In our tests, r²SCAN's volumes for metals with moments on plutonium ran from 6% too small to 10% too large.", "The ground state's moments on plutonium are the spins alone, without the orbital moments that spin–orbit coupling brings. The real moments on plutonium, and their order, may be quite different, and in many such metals they vanish.", "DFT can miss strong correlation in the 5f bands of plutonium, so the real states at the Fermi level may be quite different.", "r²SCAN can give a metal moments that are too large, or that the real one lacks, and can choose the wrong order."], "values": {"mean_charges_e": {"Pu": 1.48, "Ru": -0.38, "Ga": -0.12, "H": -0.49}, "mean_basin_volumes_Å3": {"Pu": 19.1, "Ru": 17.4, "Ga": 15.8, "H": 5.0}}, "structure": {"cell": {"a": 3.878, "b": 10.697, "c": 6.007}, "sites": [["Pu", "4c", 0, 0.3032, 0.25], ["Ru", "4a", 0, 0, 0], ["Ga", "4c", 0, 0.579, 0.25], ["H", "8f", 0, 0.1608, 0.5472]], "relaxed_in": "r²SCAN", "starting_structure": "a calculated one from the Alexandria database"}, "ground_state": {"method": "r²SCAN", "program": "our DFT code", "energy_above_hull_meV_per_atom": 0, "magnetic_order": "antiferromagnetic"}, "notes_on_the_results": {"notes": ["The remaining notes are on the crystal's structure and ground state.", "Against the structure on which the magnetic orders were first compared, the lowest one's relaxation shifts atoms by up to 0.08 Å."]}, "run_times": {"this_property": ["Our DFT code, r²SCAN single point with Bader charges (20 atoms, 352 k-points, spin-polarised): 49 s on 16 vCPUs (Intel Xeon)."]}}